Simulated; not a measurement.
{"property": "adsorption energy", "adsorbate": "H2O", "adsorbate_name": "water", "adsorbate_formula": "H2O", "surface": "bare TiC(100)", "series": ["Adsorption of the hydrides of C, N, O and F on bare TiC(100), changing the element", "Adsorption of water and the alcohols, ROH, on bare TiC(100), changing the group R", "Adsorption of OHx on bare TiC(100), changing the number of H", "Adsorption of oxidants on bare TiC(100), changing the oxidant", "Adsorption of H2O on the bare (100) faces of cubic nitrides and carbides, changing the compound"], "definition": "The energy of the slab with one adsorbate, less those of the relaxed clean slab and the free adsorbate, so that a negative one means binding. It has no zero-point, thermal or spin–orbit term.", "method": "Plane-wave PAW DFT, with a dipole correction and Gaussian smearing of 0.2 eV, extrapolated to none. r²SCAN+rVV10 relaxed the slabs at a cutoff of 570 eV with a shifted 2×2 mesh, and their energies are single points with a Γ-centred 3×3 mesh. rev-vdW-DF2, vdW-DF2 and RPBE each relaxed the lowest structure and its references again, with no search of its own (so a looser form may be lower in it) and with the slab scaled to its own lattice, at 510 eV (570 for vdW-DF2). The free adsorbate is in a box, at Γ with 0.01 eV of smearing. The DFT code's cutoffs are the middle of a smooth edge, and its single points have its search for lower electronic states. The slab's runs have no spin.", "slab": "The slab was cut from the bulk crystal, with 4 atomic layers. The lowest 2 are held at the bulk's places. Its cell has 52 Ti and 52 C, and one adsorbate on one side, which is 0.82 per nm².", "search": "The learned potential PET-MAD with D3 and another learned potential proposed poses from 208 starts and 24 further moves. DFT took a few steps in 6 trials, and went on to relax 2. The search was for the whole molecule, and didn't look for its reactions, whose products may lie much lower. Starts were put in contact, so a barrier may lie between the gas and a structure here.", "known_errors": "Against 5 measured energies of small molecules on RuO₂, IrO₂ and TiN, r²SCAN+rVV10 failed our check. It missed them by 0.47 eV on average (41% of their mean), mostly binding too strongly. The other methods' errors in the energies were 31% in rev-vdW-DF2, 17% in vdW-DF2 and 36% in RPBE. Against the RPA on its own structures, on Cu, Ru, Mo and TiN, r²SCAN+rVV10 bound molecules more strongly by 0.42 eV on average (44%, in 38 cases), and atoms and radicals by 0.45 eV (12%, in 17). rev-vdW-DF2 did so by 21% and 13%. In 70 random cases, two searches that were at least as thorough as this one differed by over 0.05 eV in five (by up to 1.2 eV, or about 50%), and in a sixth only one of them found a minimum with the molecule whole. So a lower structure is missed in a few per cent or more. In 25 cases, 1.3 to 2 times the area moved the energy by 0.02 eV on average (1%), and 0.19 at most. On ten metallic faces two more held layers moved CO's and O's energies by 0.06 eV on average (2%), and by 0.13 at most.", "adsorption_energy_eV": {"r²SCAN+rVV10": -0.71, "rev-vdW-DF2": -0.61, "vdW-DF2": -0.54, "RPBE": -0.25}, "agreement": "The 4 functionals agree on the sign. They span 0.46 eV, or 65% of r²SCAN+rVV10's value.", "log10_of_the_desorption_rate_per_s": {"about": "Only an estimate, which takes the binding energy for the barrier. Its prefactor of 1e15 per second is assumed, and could be off by two or three powers of ten. Each 0.1 eV of error in the energy is about another, and r²SCAN+rVV10 mostly binds too strongly, so the true rate is probably higher, and may lie outside the range. A reaction may come first.", "150 °C": {"r²SCAN+rVV10": 7, "range_over_the_functionals": [7, 12]}, "300 °C": {"r²SCAN+rVV10": 9, "range_over_the_functionals": [9, 13]}}, "in_r²SCAN+rVV10": {"geometry": {"about": "A bond here is a distance within 0.4 Å of the sum of two covalent radii, or 0.3 Å with H.", "binding": "Its O is bonded to 1 Ti of the surface.", "bonds_to_the_surface": {"adsorbate O (which had bonds to 2 H) to surface Ti (which had 5 C among its neighbours)": {"ang": [2.29], "bond_index_ICOBI": [0.23]}}, "height_of_its_lowest_O_over_the_outermost_C_and_Ti_ang": 2.31, "its_most_changed_bonds_free_and_adsorbed_ang": {"O–H": [[0.96, 0.967], [0.96, 0.967]]}, "angles_free_and_adsorbed_deg": {"at its bonded O": [[104.4], [104.8]]}, "largest_move_in_the_slab_but_for_H_ang": {"Ti": 0.08}, "shortest_distance_to_its_periodic_images_ang": 9.78}, "parts_of_the_energy_eV": {"straining_the_slab": 0.05, "straining_the_adsorbate": 0.0, "joining_the_two_in_those_shapes": -0.76}, "rVV10's_term_within_the_whole_eV": -0.12, "bader_charges_e": {"net_on_the_adsorbate's_atoms": 0.0, "at_its_closest_bonds_before_and_after": {"adsorbate O (which had bonds to 2 H)": [-1.14, -1.19], "surface Ti (which had 5 C among its neighbours)": [1.78, 1.84]}}, "dipole_of_the_free_adsorbate_debye": 1.84, "work_function_clean_and_covered_eV": [4.51, 4.25], "d_band_centre_of_the_clean_site_from_the_fermi_level_eV": {"Ti": 1.78}, "vibrations": {"about": "Harmonic and unscaled. The slab is fixed but for atoms bonded to the adsorbate (unless 6.5 or more times as heavy as their partner), so some modes are partly the slab's. The zero-point change is with all of it fixed. The adsorbed list has only modes with over 12% of their kinetic energy on the adsorbate. Modes against the surface are rough, and those under 100 cm⁻¹ aren't listed.", "free_per_cm": [3914, 3808, 1639], "adsorbed_per_cm": [3781, 3694, 1627, 510, 503, 311, 218, 209, 107], "change_of_zero_point_energy_on_adsorption_eV": 0.09}, "structure": {"about": "In Å, from the slab's nearest atom, with z along the outward normal.", "cell_ang": [[11.016, 0.0, 0.0], [0.0, 11.016, 0.0], [0.0, 0.0, 24.0]], "adsorbate": ["O 0.09 0.14 2.28", "H -0.23 1.05 2.38", "H 1.05 0.21 2.39"], "nearest_atoms_of_the_slab": ["Ti 0.00 0.00 0.00", "C -0.42 2.14 0.04", "C 2.14 0.44 0.04", "C -2.12 -0.41 0.02", "C 0.43 -2.12 0.02", "Ti -2.54 1.71 -0.09", "Ti 2.56 -1.69 -0.09", "Ti 1.71 2.56 -0.09", "Ti -1.69 -2.54 -0.08", "Ti -0.84 4.25 -0.08"]}}, "as_the_other_functionals_relaxed_it": {"rev-vdW-DF2": {"lattice_longer_by_percent": 0.0, "bond_from_its_O_to_Ti_ang": 2.31}, "vdW-DF2": {"lattice_longer_by_percent": 2.0, "bond_from_its_O_to_Ti_ang": 2.38}, "RPBE": {"lattice_longer_by_percent": 0.9, "bond_from_its_O_to_Ti_ang": 2.44}}, "orbital_levels_from_the_vacuum_eV": {"about": "An empty level within 1.2 eV of the vacuum is left out.", "r²SCAN+rVV10": {"free_adsorbate": {"highest_filled": -7.59}}}, "runs_below": "They are those on the slab with its adsorbate, and any that ran out of memory. The references' had like inputs, and are left out with their warnings. The first steps were stopped after six on purpose, which the DFT code can call a failure.", "run_times": ["relaxations with a learned potential, and not DFT (107 atoms): 18 s on one shared H100.", "search for poses with the learned potential PET-MAD-S 1.6.0 and D3 (107 atoms): 1,018 s on 16 vCPUs (AMD EPYC).", "r²SCAN+rVV10 first steps from several poses in the DFT code, 2 runs (107 atoms): 258 to 576 s each on 8 vCPUs (AMD EPYC).", "r²SCAN+rVV10 relaxation (107 atoms): 433 s on 8 vCPUs (Intel Xeon).", "r²SCAN+rVV10 forces at displaced structures, for vibrations, in the DFT code (107 atoms): 1,506 s on 8 vCPUs (AMD EPYC).", "run in the DFT code that needed more memory, 2 runs: 390 to 663 s each on 8 vCPUs (AMD EPYC).", "r²SCAN+rVV10 single point (107 atoms): 500 s on 16 vCPUs (AMD EPYC).", "rev-vdW-DF2 relaxation (107 atoms): 415 s on 8 vCPUs (Intel Xeon).", "rev-vdW-DF2 single point (107 atoms): 118 s on 8 vCPUs (AMD EPYC).", "vdW-DF2 relaxation (107 atoms): 261 s on 8 vCPUs (AMD EPYC).", "vdW-DF2 single point (107 atoms): 156 s on 8 vCPUs (AMD EPYC).", "RPBE relaxation (107 atoms): 199 s on 8 vCPUs (Intel Xeon).", "RPBE single point (107 atoms): 129 s on 8 vCPUs (AMD EPYC)."]}